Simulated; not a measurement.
{"series": "Ions by the loss of F from SiHₙF2, in the gas", "what_changes": "the number of H ligands, n", "about": "These values are gathered from the members' own records, and the series may have further members that aren't given here. A pair of members is compared in the methods that have both. The methods disagree on it if two put it in opposite orders, each by more than any stated margin, and it's otherwise too close to tell if one is within that margin. Signs are counted likewise. A percentage is null where the mean size is within the margin. Agreement between methods doesn't show that they're right.", "quantities": [{"quantity": "the threshold at 0 K of dissociative attachment, with the electron on what is lost, in eV", "methods_and_checks": ["A threshold is the least energy that an electron has to bring for the parts at rest, with no barrier or resonance calculated, and a negative one means that the step gives out energy. Single points in PySCF, in a triple-zeta basis with diffuse functions (quadruple zeta for CCSD(T)), on ωB97X-D3(BJ) structures, with a shared spin–orbit shift and, unless the value is vertical, zero-point energy. A member may never have been made. Each ion has the lowest form that any start reached. Other isomers weren't searched for, and may lie lower. Thresholds of attachment aren't checked against measurements."], "members": [{"member": "e⁻ + SiF2 → SiF + F⁻", "ωB97M-V": 3.33, "PBE0-D3(BJ)": 3.17, "r²SCAN-D4": 3.23, "B2GP-PLYP-D3(BJ)": 3.19, "CCSD(T)": 3.28}, {"member": "e⁻ + SiHF2 → SiHF + F⁻", "ωB97M-V": 1.71, "PBE0-D3(BJ)": 2.01, "r²SCAN-D4": 2.21, "B2GP-PLYP-D3(BJ)": 1.89, "CCSD(T)": 1.84}, {"member": "e⁻ + SiH2F2 → SiH2F + F⁻", "ωB97M-V": 3.48, "PBE0-D3(BJ)": 3.32, "r²SCAN-D4": 3.36, "B2GP-PLYP-D3(BJ)": 3.41, "CCSD(T)": 3.51}], "agreement": {"margin": 0.05, "all methods": {"on_each_member's_sign": {"agree": 3, "disagree": 0}, "on_each_pair's_order": {"agree": 3, "disagree": 0}}, "PBE0-D3(BJ) against ωB97M-V": {"on_each_member's_sign": {"agree": 3, "disagree": 0}, "on_each_pair's_order": {"agree": 3, "disagree": 0}, "mean_difference": -0.00667, "mean_absolute_difference_as_percent_of_the_mean_size": 7.3, "mean_absolute_difference_in_changes_between_members_as_percent_of_their_mean_size": 26.0}, "r²SCAN-D4 against ωB97M-V": {"on_each_member's_sign": {"agree": 3, "disagree": 0}, "on_each_pair's_order": {"agree": 3, "disagree": 0}, "mean_difference": 0.0933, "mean_absolute_difference_as_percent_of_the_mean_size": 8.5, "mean_absolute_difference_in_changes_between_members_as_percent_of_their_mean_size": 35.0}, "B2GP-PLYP-D3(BJ) against ωB97M-V": {"on_each_member's_sign": {"agree": 3, "disagree": 0}, "on_each_pair's_order": {"agree": 3, "disagree": 0}, "mean_difference": -0.01, "mean_absolute_difference_as_percent_of_the_mean_size": 4.6, "mean_absolute_difference_in_changes_between_members_as_percent_of_their_mean_size": 18.1}, "CCSD(T) against ωB97M-V": {"on_each_member's_sign": {"agree": 3, "disagree": 0}, "on_each_pair's_order": {"agree": 3, "disagree": 0}, "mean_difference": 0.0367, "mean_absolute_difference_as_percent_of_the_mean_size": 2.5, "mean_absolute_difference_in_changes_between_members_as_percent_of_their_mean_size": 10.2}}}, {"quantity": "the threshold at 0 K of dissociative ionisation, in eV", "methods_and_checks": ["A threshold is the least energy that an electron has to bring for the parts at rest, with no barrier or resonance calculated, and a negative one means that the step gives out energy. Single points in PySCF, in a triple-zeta basis with diffuse functions (quadruple zeta for CCSD(T)), on ωB97X-D3(BJ) structures, with a shared spin–orbit shift and, unless the value is vertical, zero-point energy. A member may never have been made. Each ion has the lowest form that any start reached. Other isomers weren't searched for, and may lie lower. The check that follows covers only the members that are marked as within it. On 16 measured thresholds of dissociative ionisation (of halomethanes, three hydrides and three carbonyls), ωB97M-V is off by a mean of 0.25 eV (2.1%), which passes the limit of 3% that was set beforehand, as do its trends."], "members": [{"member": "e⁻ + SiF2 → SiF⁺ + F + 2 e⁻", "ωB97M-V": 13.83, "PBE0-D3(BJ)": 13.92, "r²SCAN-D4": 14.08, "B2GP-PLYP-D3(BJ)": 13.88, "CCSD(T)": 13.98}, {"member": "e⁻ + SiHF2 → SiHF⁺ + F + 2 e⁻", "ωB97M-V": 14.49, "PBE0-D3(BJ)": 14.55, "r²SCAN-D4": 14.71, "B2GP-PLYP-D3(BJ)": 14.57, "CCSD(T)": 14.68}, {"member": "e⁻ + SiH2F2 → SiH2F⁺ + F + 2 e⁻", "ωB97M-V": 14.77, "PBE0-D3(BJ)": 14.74, "r²SCAN-D4": 14.91, "B2GP-PLYP-D3(BJ)": 14.79, "CCSD(T)": 14.9}], "agreement": {"margin": 0.05, "all methods": {"on_each_member's_sign": {"agree": 3, "disagree": 0}, "on_each_pair's_order": {"agree": 3, "disagree": 0}}, "PBE0-D3(BJ) against ωB97M-V": {"on_each_member's_sign": {"agree": 3, "disagree": 0}, "on_each_pair's_order": {"agree": 3, "disagree": 0}, "mean_difference": 0.04, "mean_absolute_difference_as_percent_of_the_mean_size": 0.4, "mean_absolute_difference_in_changes_between_members_as_percent_of_their_mean_size": 12.8}, "r²SCAN-D4 against ωB97M-V": {"on_each_member's_sign": {"agree": 3, "disagree": 0}, "on_each_pair's_order": {"agree": 3, "disagree": 0}, "mean_difference": 0.203, "mean_absolute_difference_as_percent_of_the_mean_size": 1.4, "mean_absolute_difference_in_changes_between_members_as_percent_of_their_mean_size": 11.7}, "B2GP-PLYP-D3(BJ) against ωB97M-V": {"on_each_member's_sign": {"agree": 3, "disagree": 0}, "on_each_pair's_order": {"agree": 3, "disagree": 0}, "mean_difference": 0.05, "mean_absolute_difference_as_percent_of_the_mean_size": 0.3, "mean_absolute_difference_in_changes_between_members_as_percent_of_their_mean_size": 6.4}, "CCSD(T) against ωB97M-V": {"on_each_member's_sign": {"agree": 3, "disagree": 0}, "on_each_pair's_order": {"agree": 3, "disagree": 0}, "mean_difference": 0.157, "mean_absolute_difference_as_percent_of_the_mean_size": 1.1, "mean_absolute_difference_in_changes_between_members_as_percent_of_their_mean_size": 6.4}}}, {"quantity": "the threshold at 0 K of dissociative attachment, with the electron on what remains, in eV", "methods_and_checks": ["A threshold is the least energy that an electron has to bring for the parts at rest, with no barrier or resonance calculated, and a negative one means that the step gives out energy. Single points in PySCF, in a triple-zeta basis with diffuse functions (quadruple zeta for CCSD(T)), on ωB97X-D3(BJ) structures, with a shared spin–orbit shift and, unless the value is vertical, zero-point energy. A member may never have been made. Each ion has the lowest form that any start reached. Other isomers weren't searched for, and may lie lower. Thresholds of attachment aren't checked against measurements."], "members": [{"member": "e⁻ + SiF2 → SiF⁻ + F", "ωB97M-V": 5.92, "PBE0-D3(BJ)": 5.44, "r²SCAN-D4": 5.49, "B2GP-PLYP-D3(BJ)": 5.78, "CCSD(T)": 5.79}, {"member": "e⁻ + SiHF2 → SiHF⁻ + F", "ωB97M-V": 4.42, "PBE0-D3(BJ)": 4.35, "r²SCAN-D4": 4.53, "B2GP-PLYP-D3(BJ)": 4.56, "CCSD(T)": 4.51}, {"member": "e⁻ + SiH2F2 → SiH2F⁻ + F", "ωB97M-V": 5.27, "PBE0-D3(BJ)": 5.16, "r²SCAN-D4": 5.33, "B2GP-PLYP-D3(BJ)": 5.43, "CCSD(T)": 5.4}], "agreement": {"margin": 0.05, "all methods": {"on_each_member's_sign": {"agree": 3, "disagree": 0}, "on_each_pair's_order": {"agree": 3, "disagree": 0}}, "PBE0-D3(BJ) against ωB97M-V": {"on_each_member's_sign": {"agree": 3, "disagree": 0}, "on_each_pair's_order": {"agree": 3, "disagree": 0}, "mean_difference": -0.22, "mean_absolute_difference_as_percent_of_the_mean_size": 4.2, "mean_absolute_difference_in_changes_between_members_as_percent_of_their_mean_size": 27.3}, "r²SCAN-D4 against ωB97M-V": {"on_each_member's_sign": {"agree": 3, "disagree": 0}, "on_each_pair's_order": {"agree": 3, "disagree": 0}, "mean_difference": -0.0867, "mean_absolute_difference_as_percent_of_the_mean_size": 3.8, "mean_absolute_difference_in_changes_between_members_as_percent_of_their_mean_size": 36.0}, "B2GP-PLYP-D3(BJ) against ωB97M-V": {"on_each_member's_sign": {"agree": 3, "disagree": 0}, "on_each_pair's_order": {"agree": 3, "disagree": 0}, "mean_difference": 0.0533, "mean_absolute_difference_as_percent_of_the_mean_size": 2.8, "mean_absolute_difference_in_changes_between_members_as_percent_of_their_mean_size": 20.0}, "CCSD(T) against ωB97M-V": {"on_each_member's_sign": {"agree": 3, "disagree": 0}, "on_each_pair's_order": {"agree": 3, "disagree": 0}, "mean_difference": 0.03, "mean_absolute_difference_as_percent_of_the_mean_size": 2.2, "mean_absolute_difference_in_changes_between_members_as_percent_of_their_mean_size": 17.3}}}]}